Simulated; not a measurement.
{"material": "amorphous Sc₂O₃ on InGaSb₂", "family": "amorphous insulators on silicon, germanium and other cubic channels", "design": {"channel": "InGaSb2", "host": "Sc", "guest": null, "share": 0.1, "nitrogen": 0}, "what": "one periodic stack of amorphous Sc₂O₃ and InGaSb₂(001), with two interfaces", "formula": "Ga24In24Sc70O117Sb40", "method": "A stack is periodic, with two abrupt interfaces on InGaSb₂(001), and has no native oxide, interlayer, hydrogen or fixed charge. Both of the channel's faces end in Ga and In. The insulator has just enough extra anions to take the electrons of the faces' cut bonds. The channel is an unstrained, ordered cell of eight atoms, and not a random alloy. The insulator was melted and quenched between the faces by the learned potential PET-MAD, with every mass set to 25 u, under restraints that keep the channel whole, its back bonds free of anions, the anions apart and the film unpolarised. Then r²SCAN relaxed it for up to about eight steps at one k-point, with the channel's inner planes held, and lined up the two sides by the potentials at their atoms. The insulator's edges are medians over 6 cells of the glass alone, which PET-MAD quenched and r²SCAN relaxed. They are from PBE0 with 1/ε∞ of exact exchange, in one snapshot of PET-MAD's zero-point and 300 K vibrations. The channel's edges are HSE06's at r²SCAN's lattice, with the valence edge raised as spin–orbit coupling raises r²SCAN's. The code is our DFT code, but for the channel's lattice and spin–orbit shift and the glass's ε∞, which are VASP's.", "check_against_measurements": {"summary": "This method failed its check, against internal photoemission from one group on 12 channels and photoemission from seven groups on silicon. Between channels, a change in the insulator's conduction edge over the channel's valence edge was 0.68 eV off (root mean square), where 0.5 was allowed and predicting no change gives 0.70. A change of insulator was 0.69 eV off for electrons, against 0.64, and 0.87 for holes, against 0.92. Without silica, both were about twice as far off as predicting no change. Against internal photoemission, the conduction edges of insulators other than silica lay 0.5 eV too low on silicon, on average, and 0.5 eV too high on germanium. Barriers for holes were 0.7 eV too high on average, and Al₂O₃'s and HfO₂'s on silicon 0.9 to 2.3 eV too high. Nine of the alloy channels weren't compared, SiGe among them. The channel's gap, which the barrier for electrons subtracts, is unchecked, as are the density, the permittivity and the bonds.", "properties": {}}, "caveats": ["The potential feels no long-range field, and it sets where the ions near the interface end up, and so the interface's dipole. Melting eight pairs again in r²SCAN moved their mean barriers by up to 0.7 eV, and the standard errors leave that out.", "A stack has a gap if r²SCAN gives it over 0.3 eV at its one k-point. The others are averaged in, and the mean is unsound if they are the majority.", "By our own rule, a cell is partly crystallised if its cations' strongest Bragg peak is over half a perfect crystal's. Glassy ones have 0.15 to 0.4 of it, and some lie between.", "The hybrid's gaps of these glasses can miss those of real films by about 2 eV either way. Silica's is 9.9 eV against a measured 8.9 (Afanas'ev and Stesmans, 2000)."], "caution": "Some of these results are doubtful; see the notes after them.", "this_stack": {"electron_barrier_ev": 2.899, "hole_barrier_ev": 2.758, "r2scan_gap_at_one_k_point_ev": 0.035}, "mean_of_all_stacks": {"electron_barrier_ev": 2.863, "hole_barrier_ev": 2.794, "percent_with_a_gap": 90.0}, "partly_crystallised": false, "strongest_bragg_peak_of_the_cations": 0.174, "mean_atom_of_the_channel_faces": {"bonds_to_insulator_anions": 2.0, "bonds_to_insulator_cations": 0.375, "bonds_along_the_face": 0.0, "share_with_under_four_bonds": 0.125}, "largest_force_left_ev_angstrom": 0.265, "quench_ps": 13.8, "structure_from_learned_potential": {"lattice_angstrom": [[12.697, 0.0, 0.0], [0.0, 12.697, 0.0], [0.0, 0.0, 33.445]], "sites_fractional": [["Ga", 0.9753, 0.9712, 0.4789], ["In", 0.2795, 0.2629, 0.4923], ["Ga", 0.9896, 0.4577, 0.4944], ["In", 0.2717, 0.7635, 0.4793], ["Ga", 0.481, 0.9808, 0.4682], ["In", 0.7604, 0.2553, 0.4705], ["Ga", 0.4918, 0.4731, 0.4676], ["In", 0.7603, 0.7604, 0.4814], ["Sb", 0.1172, 0.3609, 0.4379], ["Sb", 0.3772, 0.1328, 0.4287], ["Sb", 0.1126, 0.8658, 0.4321], ["Sb", 0.3811, 0.6221, 0.4289], ["Sb", 0.6213, 0.3698, 0.4202], ["Sb", 0.8985, 0.1251, 0.4272], ["Sb", 0.6186, 0.8662, 0.4282], ["Sb", 0.8895, 0.6143, 0.4384], ["Ga", 0.0065, 0.2531, 0.3808], ["In", 0.2456, 0.9988, 0.3825], ["Ga", 0.994, 0.7427, 0.3833], ["In", 0.2391, 0.4936, 0.3837], ["Ga", 0.4957, 0.2459, 0.3783], ["In", 0.7521, 0.0031, 0.382], ["Ga", 0.4988, 0.7476, 0.3802], ["In", 0.7581, 0.5089, 0.3812], ["Sb", 0.1164, 0.125, 0.3322], ["Sb", 0.3836, 0.375, 0.3322], ["Sb", 0.1164, 0.625, 0.3322], ["Sb", 0.3836, 0.875, 0.3322], ["Sb", 0.6164, 0.125, 0.3322], ["Sb", 0.8836, 0.375, 0.3322], ["Sb", 0.6164, 0.625, 0.3322], ["Sb", 0.8836, 0.875, 0.3322], ["Ga", 0.0, 0.0, 0.2847], ["In", 0.25, 0.25, 0.2847], ["Ga", 0.0, 0.5, 0.2847], ["In", 0.25, 0.75, 0.2847], ["Ga", 0.5, 0.0, 0.2847], ["In", 0.75, 0.25, 0.2847], ["Ga", 0.5, 0.5, 0.2847], ["In", 0.75, 0.75, 0.2847], ["Sb", 0.1164, 0.375, 0.2373], ["Sb", 0.3836, 0.125, 0.2373], ["Sb", 0.1164, 0.875, 0.2373], ["Sb", 0.3836, 0.625, 0.2373], ["Sb", 0.6164, 0.375, 0.2373], ["Sb", 0.8836, 0.125, 0.2373], ["Sb", 0.6164, 0.875, 0.2373], ["Sb", 0.8836, 0.625, 0.2373], ["Ga", 0.0, 0.25, 0.1898], ["In", 0.25, 0.0, 0.1898], ["Ga", 0.0, 0.75, 0.1898], ["In", 0.25, 0.5, 0.1898], ["Ga", 0.5, 0.25, 0.1898], ["In", 0.75, 0.0, 0.1898], ["Ga", 0.5, 0.75, 0.1898], ["In", 0.75, 0.5, 0.1898], ["Sb", 0.1164, 0.125, 0.1424], ["Sb", 0.3836, 0.375, 0.1424], ["Sb", 0.1164, 0.625, 0.1424], ["Sb", 0.3836, 0.875, 0.1424], ["Sb", 0.6164, 0.125, 0.1424], ["Sb", 0.8836, 0.375, 0.1424], ["Sb", 0.6164, 0.625, 0.1424], ["Sb", 0.8836, 0.875, 0.1424], ["Ga", 0.9978, 0.0054, 0.0942], ["In", 0.25, 0.2495, 0.0914], ["Ga", 0.0086, 0.4911, 0.0963], ["In", 0.254, 0.7446, 0.0927], ["Ga", 0.5021, 0.999, 0.0947], ["In", 0.7466, 0.2519, 0.0934], ["Ga", 0.4984, 0.5036, 0.0938], ["In", 0.7502, 0.749, 0.0943], ["Sb", 0.1223, 0.3856, 0.0446], ["Sb", 0.3812, 0.115, 0.0427], ["Sb", 0.1097, 0.8735, 0.0477], ["Sb", 0.3838, 0.6174, 0.0432], ["Sb", 0.6251, 0.3896, 0.0443], ["Sb", 0.8769, 0.124, 0.0446], ["Sb", 0.6346, 0.8928, 0.0512], ["Sb", 0.8856, 0.6108, 0.0514], ["Ga", 0.9737, 0.2801, 0.0041], ["In", 0.2721, 0.9465, 0.9955], ["Ga", 0.9669, 0.7566, 0.0049], ["In", 0.2024, 0.5504, 0.986], ["Ga", 0.5228, 0.2393, 0.005], ["In", 0.7989, 0.968, 0.9903], ["Ga", 0.5064, 0.7654, 0.0108], ["In", 0.7793, 0.4959, 0.9911], ["O", 0.8872, 0.3629, 0.7922], ["O", 0.9613, 0.5651, 0.6389], ["O", 0.3096, 0.0634, 0.7587], ["O", 0.241, 0.1769, 0.6167], ["O", 0.3676, 0.6808, 0.7336], ["Sc", 0.8208, 0.9992, 0.5377], ["O", 0.4551, 0.8884, 0.7723], ["O", 0.0202, 0.971, 0.6517], ["O", 0.2929, 0.3642, 0.8763], ["O", 0.6588, 0.8245, 0.7539], ["Sc", 0.7682, 0.3162, 0.6743], ["O", 0.8249, 0.3896, 0.6198], ["O", 0.8167, 0.9016, 0.7093], ["Sc", 0.2475, 0.5156, 0.6905], ["Sc", 0.2614, 0.263, 0.6662], ["Sc", 0.7303, 0.3803, 0.5651], ["Sc", 0.0455, 0.6408, 0.9097], ["O", 0.1785, 0.9781, 0.5692], ["Sc", 0.9586, 0.3482, 0.9197], ["Sc", 0.1648, 0.4537, 0.8785], ["O", 0.4145, 0.8675, 0.9875], ["O", 0.0176, 0.1316, 0.6014], ["Sc", 0.4355, 0.1315, 0.8095], ["Sc", 0.9399, 0.4988, 0.8315], ["O", 0.0221, 0.7721, 0.7054], ["Sc", 0.3166, 0.9829, 0.5339], ["Sc", 0.2553, 0.8469, 0.6018], ["O", 0.2238, 0.8721, 0.7341], ["Sc", 0.4403, 0.3585, 0.8544], ["Sc", 0.0321, 0.1252, 0.6658], ["Sc", 0.053, 0.893, 0.9248], ["O", 0.9693, 0.2696, 0.6638], ["Sc", 0.7778, 0.0799, 0.7082], ["O", 0.1708, 0.2914, 0.5403], ["O", 0.7861, 0.7128, 0.6436], ["O", 0.6809, 0.9238, 0.9493], ["Sc", 0.4823, 0.2156, 0.6992], ["O", 0.3102, 0.1371, 0.5408], ["Sc", 0.1926, 0.744, 0.8437], ["O", 0.0907, 0.4577, 0.8271], ["O", 0.4015, 0.0846, 0.6814], ["O", 0.1901, 0.3953, 0.6529], ["Sc", 0.3927, 0.3785, 0.7631], ["O", 0.5072, 0.3922, 0.7183], ["Sc", 0.3989, 0.1705, 0.5981], ["O", 0.3221, 0.2588, 0.8035], ["Sc", 0.6793, 0.7136, 0.8048], ["Sc", 0.4732, 0.8653, 0.8376], ["O", 0.1699, 0.1398, 0.6979], ["O", 0.4128, 0.2795, 0.6452], ["O", 0.6594, 0.31, 0.5172], ["O", 0.3556, 0.0063, 0.8372], ["Sc", 0.6231, 0.5985, 0.5594], ["Sc", 0.9681, 0.9211, 0.7039], ["O", 0.0972, 0.7866, 0.6081], ["O", 0.5646, 0.6262, 0.7725], ["O", 0.8706, 0.432, 0.6964], ["Sc", 0.2942, 0.9255, 0.7877], ["Sc", 0.2131, 0.2306, 0.8521], ["Sc", 0.3246, 0.6193, 0.7847], ["Sc", 0.7343, 0.7653, 0.9445], ["O", 0.5508, 0.5201, 0.5155], ["Sc", 0.9027, 0.7781, 0.8552], ["O", 0.3297, 0.2733, 0.7221], ["Sc", 0.9313, 0.5103, 0.5772], ["O", 0.8309, 0.8015, 0.992], ["O", 0.2291, 0.7593, 0.5396], ["Sc", 0.1008, 0.4674, 0.7646], ["O", 0.0477, 0.4797, 0.9203], ["O", 0.2586, 0.9112, 0.656], ["O", 0.4559, 0.0449, 0.9303], ["O", 0.5332, 0.1615, 0.7559], ["Sc", 0.2702, 0.0161, 0.7003], ["Sc", 0.8206, 0.8994, 0.7749], ["O", 0.5078, 0.6402, 0.5937], ["O", 0.0891, 0.5051, 0.7067], ["Sc", 0.7188, 0.5009, 0.8861], ["O", 0.5791, 0.7475, 0.9627], ["O", 0.4527, 0.844, 0.6903], ["O", 0.7302, 0.0325, 0.7668], ["Sc", 0.5081, 0.7358, 0.6413], ["O", 0.9283, 0.6248, 0.869], ["Sc", 0.0217, 0.9494, 0.5917], ["O", 0.7162, 0.2237, 0.8204], ["O", 0.6206, 0.0316, 0.695], ["Sc", 0.1011, 0.7926, 0.7598], ["O", 0.8492, 0.4021, 0.876], ["Sc", 0.7344, 0.7565, 0.6978], ["O", 0.8811, 0.3721, 0.9752], ["Sc", 0.5788, 0.9908, 0.7555], ["O", 0.8298, 0.7613, 0.8026], ["O", 0.3411, 0.7634, 0.8214], ["Sc", 0.8612, 0.2589, 0.84], ["Sc", 0.6101, 0.5333, 0.7198], ["O", 0.1896, 0.5777, 0.5982], ["Sc", 0.5789, 0.4959, 0.8111], ["O", 0.4056, 0.3707, 0.4926], ["O", 0.1667, 0.6685, 0.791], ["O", 0.9319, 0.9877, 0.9489], ["O", 0.5801, 0.864, 0.6241], ["Sc", 0.8478, 0.0095, 0.8957], ["O", 0.267, 0.4837, 0.7513], ["Sc", 0.021, 0.4228, 0.6627], ["O", 0.1501, 0.8814, 0.8115], ["O", 0.7681, 0.5604, 0.5851], ["O", 0.981, 0.0281, 0.5304], ["O", 0.6859, 0.032, 0.5722], ["Sc", 0.3539, 0.5787, 0.6047], ["Sc", 0.9406, 0.2386, 0.7544], ["O", 0.9494, 0.6683, 0.5637], ["O", 0.4713, 0.2022, 0.8639], ["O", 0.3443, 0.439, 0.574], ["Sc", 0.8227, 0.7423, 0.5841], ["O", 0.0877, 0.3052, 0.754], ["O", 0.774, 0.2382, 0.7295], ["Sc", 0.6725, 0.1424, 0.6207], ["Sc", 0.0611, 0.6872, 0.6571], ["O", 0.6042, 0.7901, 0.8445], ["Sc", 0.1577, 0.1485, 0.569], ["Sc", 0.5498, 0.9451, 0.5738], ["Sc", 0.5061, 0.9736, 0.662], ["Sc", 0.3, 0.779, 0.6888], ["O", 0.3593, 0.905, 0.4842], ["O", 0.0577, 0.788, 0.8785], ["O", 0.9019, 0.1815, 0.8924], ["Sc", 0.5624, 0.143, 0.9084], ["O", 0.875, 0.8935, 0.5822], ["O", 0.0366, 0.7456, 0.957], ["O", 0.7667, 0.6116, 0.718], ["O", 0.0258, 0.383, 0.5987], ["O", 0.2173, 0.1266, 0.8947], ["Sc", 0.5055, 0.7587, 0.7395], ["O", 0.8403, 0.9636, 0.8342], ["O", 0.2037, 0.942, 0.9382], ["Sc", 0.7076, 0.0667, 0.8277], ["O", 0.074, 0.5151, 0.536], ["O", 0.9426, 0.09, 0.7161], ["Sc", 0.0297, 0.0216, 0.8162], ["O", 0.5755, 0.4417, 0.871], ["O", 0.3898, 0.9165, 0.5777], ["O", 0.3493, 0.7338, 0.6303], ["O", 0.5153, 0.0269, 0.52], ["O", 0.1836, 0.6149, 0.8821], ["O", 0.7029, 0.7372, 0.5412], ["O", 0.9315, 0.1517, 0.8028], ["Sc", 0.3253, 0.0064, 0.8977], ["O", 0.7127, 0.5735, 0.8346], ["O", 0.9827, 0.9132, 0.7673], ["O", 0.1997, 0.6619, 0.6797], ["O", 0.7435, 0.1083, 0.5011], ["Sc", 0.5229, 0.4041, 0.6467], ["O", 0.6841, 0.4434, 0.7642], ["O", 0.7469, 0.5819, 0.9389], ["Sc", 0.7985, 0.5484, 0.652], ["Sc", 0.2133, 0.1971, 0.7595], ["O", 0.4216, 0.8688, 0.8945], ["O", 0.144, 0.1288, 0.8094], ["O", 0.3971, 0.5142, 0.6562], ["Sc", 0.6241, 0.1556, 0.5341], ["O", 0.7545, 0.2278, 0.5805], ["O", 0.6995, 0.0764, 0.8878], ["O", 0.0811, 0.2892, 0.8802], ["O", 0.0343, 0.2351, 0.9575], ["O", 0.5891, 0.4326, 0.5897], ["O", 0.5737, 0.2316, 0.9564], ["O", 0.0194, 0.003, 0.8784], ["O", 0.8325, 0.8288, 0.9024], ["O", 0.7993, 0.1519, 0.6539], ["O", 0.4105, 0.499, 0.811], ["Sc", 0.4778, 0.3887, 0.547], ["Sc", 0.1106, 0.6712, 0.5612], ["Sc", 0.0565, 0.144, 0.9094], ["O", 0.6654, 0.464, 0.6697], ["O", 0.8774, 0.4175, 0.5293], ["Sc", 0.5165, 0.8928, 0.9401], ["Sc", 0.1735, 0.4218, 0.5764], ["O", 0.9591, 0.5528, 0.7766], ["O", 0.5182, 0.0683, 0.6126], ["O", 0.8497, 0.8966, 0.4927], ["O", 0.6139, 0.2578, 0.6611], ["Sc", 0.6502, 0.2807, 0.7706], ["O", 0.5035, 0.2392, 0.5645], ["Sc", 0.917, 0.2587, 0.6059], ["O", 0.586, 0.6836, 0.6912], ["O", 0.524, 0.3414, 0.8005], ["O", 0.5603, 0.0206, 0.8172], ["Sc", 0.8382, 0.4895, 0.7493]]}, "structure_after_r2scan": {"lattice_angstrom": [[12.697, 0.0, 0.0], [0.0, 12.697, 0.0], [0.0, 0.0, 33.445]], "sites_fractional": [["Ga", 0.9763, 0.9959, 0.4759], ["In", 0.2885, 0.253, 0.4921], ["Ga", 0.0064, 0.4592, 0.4871], ["In", 0.2727, 0.7633, 0.4745], ["Ga", 0.4845, 0.984, 0.4684], ["In", 0.7883, 0.2922, 0.4856], ["Ga", 0.4917, 0.4763, 0.4638], ["In", 0.7742, 0.7807, 0.4806], ["Sb", 0.1255, 0.355, 0.4336], ["Sb", 0.3856, 0.1353, 0.4277], ["Sb", 0.1113, 0.8751, 0.4306], ["Sb", 0.3829, 0.6241, 0.425], ["Sb", 0.634, 0.3689, 0.4237], ["Sb", 0.8841, 0.1415, 0.428], ["Sb", 0.6206, 0.8678, 0.4272], ["Sb", 0.8959, 0.6245, 0.437], ["Ga", 0.004, 0.2525, 0.3801], ["In", 0.2495, 0.003, 0.383], ["Ga", 0.9977, 0.747, 0.3826], ["In", 0.2406, 0.493, 0.3826], ["Ga", 0.5051, 0.2518, 0.3795], ["In", 0.7523, 0.0055, 0.3824], ["Ga", 0.5023, 0.7502, 0.3792], ["In", 0.7608, 0.5115, 0.3823], ["Sb", 0.1164, 0.125, 0.3322], ["Sb", 0.3836, 0.375, 0.3322], ["Sb", 0.1164, 0.625, 0.3322], ["Sb", 0.3836, 0.875, 0.3322], ["Sb", 0.6164, 0.125, 0.3322], ["Sb", 0.8836, 0.375, 0.3322], ["Sb", 0.6164, 0.625, 0.3322], ["Sb", 0.8836, 0.875, 0.3322], ["Ga", 0.0, 0.0, 0.2847], ["In", 0.25, 0.25, 0.2847], ["Ga", 0.0, 0.5, 0.2847], ["In", 0.25, 0.75, 0.2847], ["Ga", 0.5, 0.0, 0.2847], ["In", 0.75, 0.25, 0.2847], ["Ga", 0.5, 0.5, 0.2847], ["In", 0.75, 0.75, 0.2847], ["Sb", 0.1164, 0.375, 0.2373], ["Sb", 0.3836, 0.125, 0.2373], ["Sb", 0.1164, 0.875, 0.2373], ["Sb", 0.3836, 0.625, 0.2373], ["Sb", 0.6164, 0.375, 0.2373], ["Sb", 0.8836, 0.125, 0.2373], ["Sb", 0.6164, 0.875, 0.2373], ["Sb", 0.8836, 0.625, 0.2373], ["Ga", 0.0, 0.25, 0.1898], ["In", 0.25, 0.0, 0.1898], ["Ga", 0.0, 0.75, 0.1898], ["In", 0.25, 0.5, 0.1898], ["Ga", 0.5, 0.25, 0.1898], ["In", 0.75, 0.0, 0.1898], ["Ga", 0.5, 0.75, 0.1898], ["In", 0.75, 0.5, 0.1898], ["Sb", 0.1164, 0.125, 0.1424], ["Sb", 0.3836, 0.375, 0.1424], ["Sb", 0.1164, 0.625, 0.1424], ["Sb", 0.3836, 0.875, 0.1424], ["Sb", 0.6164, 0.125, 0.1424], ["Sb", 0.8836, 0.375, 0.1424], ["Sb", 0.6164, 0.625, 0.1424], ["Sb", 0.8836, 0.875, 0.1424], ["Ga", 0.0, 0.0036, 0.0934], ["In", 0.2549, 0.2451, 0.0915], ["Ga", 0.0072, 0.4923, 0.0963], ["In", 0.2517, 0.7462, 0.0924], ["Ga", 0.5013, 0.0002, 0.0942], ["In", 0.7497, 0.2479, 0.0924], ["Ga", 0.5, 0.5007, 0.0939], ["In", 0.7522, 0.7466, 0.094], ["Sb", 0.1175, 0.3763, 0.0461], ["Sb", 0.3813, 0.1114, 0.0404], ["Sb", 0.1097, 0.8724, 0.045], ["Sb", 0.3818, 0.6151, 0.0431], ["Sb", 0.6254, 0.3865, 0.0436], ["Sb", 0.8793, 0.1186, 0.0424], ["Sb", 0.6292, 0.8861, 0.0495], ["Sb", 0.8866, 0.6089, 0.0492], ["Ga", 0.9749, 0.2741, 0.0012], ["In", 0.2719, 0.947, 0.9923], ["Ga", 0.9695, 0.7537, 0.0015], ["In", 0.1944, 0.5464, 0.9935], ["Ga", 0.5237, 0.2369, 0.0043], ["In", 0.7956, 0.955, 0.9908], ["Ga", 0.4991, 0.7624, 0.008], ["In", 0.7798, 0.4861, 0.9906], ["O", 0.8908, 0.3582, 0.79], ["O", 0.9611, 0.5546, 0.633], ["O", 0.2986, 0.0574, 0.7527], ["O", 0.2307, 0.1763, 0.6098], ["O", 0.3752, 0.6777, 0.7329], ["Sc", 0.8423, 0.0153, 0.5443], ["O", 0.4578, 0.8854, 0.768], ["O", 0.0594, 0.9651, 0.6594], ["O", 0.3004, 0.3705, 0.8709], ["O", 0.6665, 0.8197, 0.7506], ["Sc", 0.7622, 0.3083, 0.673], ["O", 0.8259, 0.3776, 0.6175], ["O", 0.8205, 0.9011, 0.7056], ["Sc", 0.253, 0.5099, 0.6867], ["Sc", 0.2621, 0.2561, 0.6608], ["Sc", 0.6996, 0.3821, 0.578], ["Sc", 0.0483, 0.6409, 0.9074], ["O", 0.1729, 0.9656, 0.5731], ["Sc", 0.9624, 0.3485, 0.9176], ["Sc", 0.1689, 0.4546, 0.8757], ["O", 0.4109, 0.863, 0.9832], ["O", 0.0054, 0.114, 0.6014], ["Sc", 0.441, 0.1301, 0.8084], ["Sc", 0.9455, 0.4945, 0.8282], ["O", 0.0195, 0.7637, 0.7061], ["Sc", 0.2894, 0.9568, 0.5304], ["Sc", 0.2675, 0.8346, 0.6014], ["O", 0.2215, 0.8644, 0.7296], ["Sc", 0.4465, 0.3604, 0.8504], ["Sc", 0.0333, 0.122, 0.6653], ["Sc", 0.0532, 0.8978, 0.9203], ["O", 0.9767, 0.2663, 0.6604], ["Sc", 0.7826, 0.075, 0.7069], ["O", 0.171, 0.2842, 0.5353], ["O", 0.7883, 0.7061, 0.6397], ["O", 0.6868, 0.916, 0.9429], ["Sc", 0.4774, 0.1931, 0.6974], ["O", 0.2888, 0.112, 0.5327], ["Sc", 0.1956, 0.7459, 0.8419], ["O", 0.0979, 0.4576, 0.8226], ["O", 0.3867, 0.0778, 0.6782], ["O", 0.1886, 0.3912, 0.6505], ["Sc", 0.3948, 0.3792, 0.7594], ["O", 0.4988, 0.4167, 0.7147], ["Sc", 0.3866, 0.1645, 0.5902], ["O", 0.3277, 0.2567, 0.7988], ["Sc", 0.685, 0.7068, 0.8016], ["Sc", 0.4743, 0.8636, 0.834], ["O", 0.1697, 0.146, 0.6947], ["O", 0.4122, 0.2669, 0.6393], ["O", 0.656, 0.3263, 0.5234], ["O", 0.3578, 0.0047, 0.8327], ["Sc", 0.6271, 0.6064, 0.552], ["Sc", 0.9731, 0.9168, 0.7058], ["O", 0.1038, 0.7754, 0.6098], ["O", 0.5766, 0.6205, 0.7683], ["O", 0.8728, 0.4249, 0.6931], ["Sc", 0.2975, 0.9229, 0.7832], ["Sc", 0.2212, 0.2355, 0.8488], ["Sc", 0.3262, 0.6169, 0.7833], ["Sc", 0.7299, 0.7413, 0.9454], ["O", 0.5461, 0.5252, 0.5119], ["Sc", 0.9011, 0.7676, 0.8519], ["O", 0.3357, 0.2726, 0.7175], ["Sc", 0.9268, 0.5017, 0.5713], ["O", 0.8294, 0.7896, 0.9897], ["O", 0.223, 0.7691, 0.5346], ["Sc", 0.1025, 0.4672, 0.7609], ["O", 0.0545, 0.4831, 0.9183], ["O", 0.292, 0.9073, 0.6525], ["O", 0.4567, 0.0413, 0.9277], ["O", 0.5334, 0.1527, 0.7536], ["Sc", 0.2519, 0.0092, 0.6964], ["Sc", 0.8205, 0.8946, 0.7744], ["O", 0.5143, 0.6412, 0.588], ["O", 0.0862, 0.5187, 0.7002], ["Sc", 0.7242, 0.4982, 0.8825], ["O", 0.5752, 0.7429, 0.9608], ["O", 0.4645, 0.8314, 0.6878], ["O", 0.731, 0.0289, 0.764], ["Sc", 0.5175, 0.7292, 0.6378], ["O", 0.9342, 0.619, 0.8655], ["Sc", 0.0387, 0.928, 0.6015], ["O", 0.7165, 0.2192, 0.8185], ["O", 0.6081, 0.0325, 0.6874], ["Sc", 0.1014, 0.7887, 0.7595], ["O", 0.8538, 0.4051, 0.8723], ["Sc", 0.7424, 0.7515, 0.6953], ["O", 0.8842, 0.368, 0.973], ["Sc", 0.5794, 0.9872, 0.7518], ["O", 0.8368, 0.7524, 0.7979], ["O", 0.3432, 0.7615, 0.818], ["Sc", 0.8614, 0.2583, 0.8389], ["Sc", 0.6147, 0.5297, 0.7157], ["O", 0.1979, 0.574, 0.5923], ["Sc", 0.587, 0.4895, 0.8059], ["O", 0.4004, 0.3768, 0.4859], ["O", 0.168, 0.6682, 0.7894], ["O", 0.9149, 0.9676, 0.9427], ["O", 0.5724, 0.8634, 0.6192], ["Sc", 0.7992, 0.9589, 0.8998], ["O", 0.2656, 0.4832, 0.748], ["Sc", 0.024, 0.418, 0.6592], ["O", 0.1554, 0.8819, 0.8082], ["O", 0.762, 0.5429, 0.5784], ["O", 0.0053, 0.0533, 0.5251], ["O", 0.6951, 0.0252, 0.5748], ["Sc", 0.3614, 0.5704, 0.5992], ["Sc", 0.943, 0.2333, 0.7543], ["O", 0.948, 0.6607, 0.5605], ["O", 0.4732, 0.2029, 0.8611], ["O", 0.3379, 0.4347, 0.5667], ["Sc", 0.8305, 0.7455, 0.5826], ["O", 0.0876, 0.3079, 0.7486], ["O", 0.7811, 0.2318, 0.7283], ["Sc", 0.6602, 0.117, 0.6279], ["Sc", 0.0632, 0.6644, 0.6634], ["O", 0.6031, 0.7852, 0.8384], ["Sc", 0.1399, 0.1348, 0.562], ["Sc", 0.5518, 0.946, 0.569], ["Sc", 0.4799, 0.9631, 0.6561], ["Sc", 0.3107, 0.7719, 0.6883], ["O", 0.3648, 0.9024, 0.4809], ["O", 0.0534, 0.7902, 0.8745], ["O", 0.9164, 0.2065, 0.8908], ["Sc", 0.5592, 0.1444, 0.9071], ["O", 0.8931, 0.8915, 0.5827], ["O", 0.0354, 0.7488, 0.953], ["O", 0.7764, 0.6045, 0.7127], ["O", 0.0233, 0.3752, 0.5929], ["O", 0.2275, 0.1312, 0.8908], ["Sc", 0.5149, 0.753, 0.7374], ["O", 0.8249, 0.9454, 0.8356], ["O", 0.206, 0.9439, 0.9347], ["Sc", 0.71, 0.0621, 0.826], ["O", 0.0762, 0.5138, 0.5317], ["O", 0.9444, 0.0855, 0.7143], ["Sc", 0.0404, 0.0231, 0.8158], ["O", 0.5831, 0.4389, 0.8661], ["O", 0.3883, 0.9111, 0.5707], ["O", 0.3585, 0.7233, 0.6275], ["O", 0.5482, 0.0258, 0.515], ["O", 0.1857, 0.6183, 0.8787], ["O", 0.7142, 0.7414, 0.5382], ["O", 0.9295, 0.1444, 0.8025], ["Sc", 0.3255, 0.0064, 0.8945], ["O", 0.7212, 0.5664, 0.8296], ["O", 0.9827, 0.9111, 0.7671], ["O", 0.2114, 0.6582, 0.6763], ["O", 0.7821, 0.1477, 0.5177], ["Sc", 0.5115, 0.3944, 0.6498], ["O", 0.6881, 0.4328, 0.7587], ["O", 0.7455, 0.5728, 0.9379], ["Sc", 0.8029, 0.5416, 0.6513], ["Sc", 0.2166, 0.1988, 0.7556], ["O", 0.4222, 0.8672, 0.8908], ["O", 0.1452, 0.1367, 0.8059], ["O", 0.3902, 0.5057, 0.6513], ["Sc", 0.631, 0.1644, 0.5392], ["O", 0.6941, 0.2289, 0.5902], ["O", 0.6901, 0.0719, 0.8856], ["O", 0.0956, 0.2978, 0.8783], ["O", 0.0427, 0.2346, 0.9558], ["O", 0.5576, 0.4279, 0.5919], ["O", 0.5718, 0.2325, 0.9552], ["O", 0.0389, 0.0097, 0.8756], ["O", 0.81, 0.7951, 0.8976], ["O", 0.8002, 0.1489, 0.653], ["O", 0.4174, 0.4973, 0.8065], ["Sc", 0.4736, 0.3864, 0.5415], ["Sc", 0.1107, 0.6704, 0.5606], ["Sc", 0.0636, 0.1511, 0.9053], ["O", 0.6682, 0.4561, 0.6646], ["O", 0.8901, 0.4051, 0.5151], ["Sc", 0.5143, 0.8882, 0.9368], ["Sc", 0.1747, 0.417, 0.571], ["O", 0.9623, 0.5482, 0.7727], ["O", 0.5079, 0.0666, 0.607], ["O", 0.8551, 0.9203, 0.4947], ["O", 0.6077, 0.2512, 0.6685], ["Sc", 0.6554, 0.2711, 0.7682], ["O", 0.4738, 0.2308, 0.5494], ["Sc", 0.9225, 0.2533, 0.6056], ["O", 0.596, 0.6781, 0.688], ["O", 0.5275, 0.3368, 0.7955], ["O", 0.5628, 0.0156, 0.8138], ["Sc", 0.8413, 0.482, 0.7463]]}, "definitions": "The barrier for holes is the channel's valence edge less the insulator's, and that for electrons is the insulator's conduction edge less the channel's. By our own rule, the glass's valence edge passes over one filled level for every 20 anions, which in oxides usually puts it 0.2 to 0.7 eV under the highest, and with nitrogen can put it further. Its conduction edge passes over up to as many empty levels that are spread over fewer than ten atoms.", "notes_on_the_results": {"caveats": ["The channel has next to no gap in this calculation, and any that the real one has would lower the barrier for electrons."]}, "run_times": ["r²SCAN and HSE06 on the channel's crystal in our DFT code (8 atoms): 296 s on 16 vCPUs (Intel Xeon).", "melt, quench and vibrations of the glass with PET-MAD, 6 runs (105 atoms): 959 to 2,937 s each on 4 vCPUs (AMD EPYC, Intel Xeon).", "r²SCAN relaxation of the glass in our DFT code, 6 runs (105 atoms): 75 to 466 s each on 16 vCPUs (AMD EPYC, Intel Xeon).", "levels of the glass in our DFT code, once with HSE06 and twice with dielectric-dependent PBE0, 6 runs (105 atoms): 253 to 497 s each on 16 vCPUs (AMD EPYC).", "melt and quench of the insulator on the channel with PET-MAD, 10 runs (275 atoms): 616 to 1,248 s each on 16 vCPUs (AMD EPYC, Intel Xeon).", "r²SCAN relaxation of the stack in our DFT code, 10 runs (275 atoms): 329 to 1,040 s each on 16 vCPUs (AMD EPYC, Intel Xeon)."]}